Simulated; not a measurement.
{"material": "amorphous Hf₆₆Nb₃₄ oxide", "nominal_atomic_percent": {"Hf": 20.82, "Nb": 10.73, "O": 68.45}, "how_its_cells_were_made": "The learned potential PET-MAD-S 1.6 cooled 6 melts of about 99 atoms (starting temperature 4100 to 4400 K) at 91 to 97 K/ps, with its pressure corrected to DFT's, to 45% of their starting temperature, and then to 300 K in a few ps. VASP, in r²SCAN+rVV10 without spin, then relaxed each glass's atoms and volume at 0 K. Springs kept the hot anions from pairing. So fast a quench leaves more disorder than a real glass has, and the composition may really crystallise or unmix.", "cells": 6, "density": {"method": "The volume that VASP's r²SCAN+rVV10 gave after the learned potential's quench.", "known_error": "It was 4% from the measured density (root mean square) in 45 oxide glasses and dense films.", "g_per_cm3": 7.42}, "thermal_conductivity": {"method": "Calculated by the harmonic theory of Allen and Feldman, in r²SCAN+rVV10 without spin, by our plane-wave PAW DFT code. That relaxed each cell's atoms again at its volume, to 0.003 eV/Å, and found its force constants by perturbation theory, at 500 eV and Γ. They were interpolated to 4×4×4 wavevectors, with the long-ranged forces of the Born charges. A mode's diffusivity sums its couplings to the others by the heat flux, and we gave that sum's delta function a Gaussian's standard deviation of 1.1 to 1.2 meV, which is four spacings of the lower half of the modes. The modes have Bose–Einstein statistics, and the structure is frozen at every temperature. Anharmonicity, the long free paths of sound waves, any electrons' heat and a film's interfaces are left out.", "known_error": "It usually reads low, and it failed its check on films. For about 55 bulk oxide glasses at room temperature, it gave a median 0.8 of the measured value, and 0.65 to 1.1 for eight in ten. About a quarter of those were measured as diffusivities, which we multiplied by our own heat capacities. For 19 oxide and nitride films the median was 0.8 too, but that range was 0.5 to 1.6, and it predicted the changes between one laboratory's films no better than assuming none. In–Zn and In–Ga–Zn oxides read 0.45 to 0.75, and no oxide of Hf or Zr could be checked. Other temperatures are nearly unchecked, and the cold values can be much lower still, as Si₃N₄'s was at 100 K.", "numerical_tests": "In tests on three to fourteen oxide cells each, other k-points, a higher cutoff or HSE06 moved the value at 300 K by under 2%. Twice the atoms moved Al₂O₃'s by 2%, and SiO₂'s by −1 ± 8%. VASP's force constants, with our own sum, agreed within 3% in two cells.", "cautions": ["Some of these results are doubtful; see the notes after them."], "at_300_k_w_per_m_k": 0.797, "its_standard_error_over_the_cells": 0.03, "by_cell_at_300_k_w_per_m_k": {"1": 0.776, "2": 0.694, "3": 0.774, "4": 0.891, "5": 0.874, "6": 0.774}, "thermal_diffusivity_at_300_k_mm2_per_s": 0.333, "by_temperature_w_per_m_k": {"100 K": 0.39, "150 K": 0.538, "200 K": 0.651, "250 K": 0.735, "300 K": 0.797, "400 K": 0.876, "500 K": 0.922, "600 K": 0.949}, "notes_on_the_results": {"cautions": ["In cell 6, some interpolated modes away from Γ are imaginary, and are left out."]}}, "minimum_thermal_conductivity": {"method": "Cahill and Pohl's formula, for comparison, with the speeds of sound from Voigt's averages of VASP's r²SCAN+rVV10 elastic constants. For those a learned potential proposed how the ions follow a strain.", "known_error": "For about 75 oxides and nitrides, the value at 300 K was a median 1.0 times the measured one, and 0.7 to 1.6 for eight in ten. Such cells' Young's moduli average about a fifth under the measured ones, so the speeds are probably a tenth low.", "longitudinal_and_transverse_speeds_km_per_s": [4.7, 2.47], "at_300_k_w_per_m_k": 0.87, "at_high_temperature_w_per_m_k": 0.96}, "thermodynamics": {"method": "Our harmonic sums over the same r²SCAN+rVV10 modes of our DFT code, at constant volume.", "known_error": "They weren't checked against measurements. They leave out anharmonicity, expansion, the glass transition and the configurational entropy.", "heat_capacity_j_per_g_k": {"100 K": 0.135, "150 K": 0.202, "200 K": 0.254, "250 K": 0.293, "300 K": 0.322, "400 K": 0.36, "500 K": 0.381, "600 K": 0.394}, "vibrational_entropy_at_300_k_j_per_k_and_mole_of_atoms": 20.0, "zero_point_energy_mev_per_atom": 69.3}, "vibrations": {"method": "Our sums over the same harmonic r²SCAN+rVV10 modes and Allen–Feldman diffusivities of our DFT code, with the cells pooled. A participation ratio is 1 where all atoms share a mode's energy equally.", "known_error": "They weren't checked against measurements. In four cells of various glasses, VASP's wavenumbers agreed within about 5 cm⁻¹ (root mean square). So small a cell describes the lowest band poorly, and overstates a localised mode's participation ratio.", "columns": ["per cent of the modes", "their mean diffusivity in mm²/s", "per cent of the conductivity at 300 K", "their mean participation ratio at Γ", "per cent of the infrared intensity at Γ, by the Born charges of every cell"], "by_wavenumber_per_cm": {"0 to 50": [2.0, 0.78, 6.1, 0.22, 0.1], "50 to 100": [7.7, 0.478, 14.5, 0.24, 0.6], "100 to 150": [9.5, 0.379, 14.0, 0.29, 1.5], "150 to 200": [9.2, 0.325, 11.3, 0.35, 3.2], "200 to 250": [8.5, 0.283, 8.7, 0.38, 6.2], "250 to 300": [7.6, 0.286, 7.6, 0.38, 8.9], "300 to 350": [7.0, 0.287, 6.6, 0.36, 9.6], "350 to 400": [7.0, 0.288, 6.2, 0.35, 10.6], "400 to 450": [6.4, 0.281, 5.2, 0.32, 9.8], "450 to 500": [6.4, 0.266, 4.5, 0.29, 9.8], "500 to 550": [5.6, 0.262, 3.6, 0.27, 9.8], "550 to 600": [5.1, 0.286, 3.2, 0.25, 8.0], "600 to 650": [4.2, 0.318, 2.6, 0.26, 7.9], "650 to 700": [3.3, 0.319, 1.9, 0.26, 4.3], "700 to 750": [2.8, 0.329, 1.5, 0.26, 2.3], "750 to 800": [2.7, 0.316, 1.2, 0.23, 2.7], "800 to 850": [2.5, 0.252, 0.8, 0.17, 2.3], "850 to 900": [1.5, 0.169, 0.3, 0.11, 1.3], "900 to 950": [0.9, 0.093, 0.1, 0.05, 1.0], "950 to 1000": [0.2, 0.122, 0.0, 0.04, 0.3]}}, "dielectric_response": {"method": "Perturbation theory in r²SCAN+rVV10 by our DFT code, on a shifted 2×2×2 mesh, with the ions' part from the harmonic modes at Γ. One soft mode can dominate that part in a cell, so these are medians over every cell.", "known_error": "These weren't themselves checked against measurements. In 356 oxide cells both constants were a median 2% above those of a method in VASP, whose static constant erred by about 25% against measured oxides. That one was 1.6 to 1.8 times too high for five of nine films with much La or Zr, and only 0.4 to 0.6 of the four highest measured constants, those of Nb₂O₅, SrTa₂O₆, LaLuO₃ and a bismuth borate.", "electronic_dielectric_constant": 4.37, "static_dielectric_constant": 19.8, "mean_born_charges_e": {"Hf": 5.21, "Nb": 5.8, "O": -2.48}}, "run_times": ["r²SCAN+rVV10 relaxation, perturbation theory with a field and Allen–Feldman sums in our DFT code, 6 runs (98 to 102 atoms): 817 to 961 s each on 16 vCPUs (AMD EPYC)."]}